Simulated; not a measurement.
{"formula": "HgCdS2", "space_group": "Pna2_1", "property": "point defect", "of": {"defect": "F on S's site", "site": ["S", "4a", 0.0821, 0.6237, 0.6261]}, "method": {"name": "r²SCAN+rVV10 supercell at one k-point, searched from several starting structures in PBEsol, corrected for its size, and set against HSE06's band edges", "program": "VASP 6.6.1, with our DFT code for the band edges and the permittivity, and pydefect 0.10.1 for the correction"}, "notes": ["Charges from +1 to −1 were calculated, in a supercell of 48 atoms whose images lie 9.9 Å apart. There, at one mean-value k-point, away from Γ, VASP relaxed eleven defect structures with PBEsol, and then, with r²SCAN+rVV10, the best at each charge that the defect held. A relaxation stops, often at its first step in the second functional, once it is predicted to gain under 4 meV more in the first or 8 meV in the second, and that gain is counted. One that runs out of steps may have up to 50 meV left. The size correction (after Kumagai and Oba) uses a static permittivity of 12.5 to 13.8 by axis. Of two sites it is on the one that is lowest at a charge of +1, by 0.01 eV in PBEsol. Its other charges were started only there, and on another site its levels may differ.", "The remaining notes are on the crystal's structure and ground state.", "Without spin–orbit coupling, a narrow gap in r²SCAN+rVV10 of a compound of Sb, Te, Hg or Tl can be too wide as well as too narrow."], "caution": "Some of these results are doubtful; see the notes after them.", "values": {"host_band_gap_eV": 1.32, "stable_charges": [1, -1], "further_charges_may_be_stable": true, "transition_levels": [{"charges": "+1/-1", "above_valence_band_eV": 1.27, "below_conduction_band_eV": 0.05}], "formation_energy_with_fermi_level_at_valence_band_top_eV": {"+1": -0.14, "-1": 2.4}, "formation_energy_with_fermi_level_in_mid_gap_eV": 0.52, "growth_for_these_energies": {"favours_the_defect": "most", "chemical_potentials_from_elements_at_0_K_eV": {"F": -3.25, "S": -0.48}, "in_equilibrium_with": ["the phases into which the crystal would decompose, in its place", "elemental Hg", "solid CdS from the Materials Project", "solid HgS from the Materials Project", "solid CdF₂ from the Materials Project"]}}, "structure": {"cell": {"a": 7.2, "b": 8.304, "c": 6.777}, "sites": [["Hg", "4a", 0.0834, 0.1245, 0], ["Cd", "4a", 0.0838, 0.6245, 0.0002], ["S", "4a", 0.0821, 0.6237, 0.6261], ["S", "4a", 0.0844, 0.1269, 0.6224]], "relaxed_in": "r²SCAN+rVV10", "starting_structure": "a calculated one from the Alexandria database"}, "ground_state": {"method": "r²SCAN+rVV10", "program": "our DFT code", "energy_above_hull_meV_per_atom": 25, "magnetic_order": "none"}, "notes_on_the_results": {"notes": ["Aligned by the mean electrostatic potential, HSE06's valence-band top lies 0.35 eV below r²SCAN+rVV10's, and its conduction-band bottom 0.28 eV above r²SCAN+rVV10's, whose gap is 0.69 eV with the supercell's settings. These values leave out spin–orbit coupling, which narrows the ground state's gap by 0.03 eV. Unless it is said below, a deep level stays put while those edges move, so its depth changes by that edge's shift.", "The level (+1/−1) takes more than one electron at once, but there the charge 0 lies 0.04 eV higher by a hydrogen-like estimate, so near that a negative U isn't shown.", "At a charge of +1, it has 2 Cd at 2.21 Å, where S had 2 Cd at 2.53 Å and 2 Hg at 2.55 Å (of which 2 Hg are now 3.31 to 3.37 Å away), and lies 0.5 Å off the site. At a charge of −1, it has 2 Cd at 2.19 Å and 1 Hg at 2.75 Å, where S had 2 Cd at 2.53 Å and 2 Hg at 2.55 Å (of which 1 Hg is now 3.06 Å away), and lies 1.3 Å off the site, and 2 Hg atoms have moved 0.7 to 0.8 Å towards the defect's site.", "These energies put the crystal 25 meV per atom above its competing phases of other formulas, which is within the functional's error, so it is taken as level with them, which narrows the chemical potentials' range or fixes them.", "F₂ is taken as no richer than at 1000 K and 1 bar, and all else is at 0 K. With the Fermi level less than 0.14 eV above the valence-band top its energy is below zero, so it would form until it had pushed the Fermi level back.", "The level (+1/−1) lies inside r²SCAN's own conduction band, and would leave the gap if it moved with that edge to HSE06's. The level (+1/−1) lies so near the conduction-band bottom that the charge −1 may not be stable. Only the nearest neighbours are listed, so longer bonds may be left out."], "on_the_method": {"known_error": "Twenty donors' levels were 0.15 eV from measured ones on average, but the seven deeper than 0.1 eV were 0.4 off and the worst 1.4; formation energies were 0.5 eV off for Schottky and Frenkel pairs, nearly all in halides, and a like calculation of neutral oxygen vacancies was 0.8 eV off."}}, "run_times": {"this_property": ["Our DFT code, r²SCAN single point, 2 runs (16 atoms): 27 s (36 k-points) and 38 s (96 k-points) on 4 vCPUs (AMD EPYC).", "Our DFT code, r²SCAN single point with band energies (16 atoms, 72 k-points, bands at 93 k-points): 34 s on 16 vCPUs (AMD EPYC).", "Our DFT code, r²SCAN single point with band energies (16 atoms, 72 k-points, bands at 4 k-points): 43 s on 4 vCPUs (AMD EPYC).", "Our DFT code, HSE06 single point (16 atoms, 54 k-points): 2.0 min on 32 vCPUs (AMD EPYC).", "Our DFT code, r²SCAN single point with band energies (16 atoms, 54 k-points, bands at 4 k-points): 18 s on 4 vCPUs (AMD EPYC).", "Our DFT code, r²SCAN DFPT Γ-point phonons, permittivity and Born charges with their ground state (16 atoms, 96 k-points, further k-points of its own for the field's response): 5.4 min on 16 vCPUs (AMD EPYC).", "pydefect, finite-size charge corrections, 10 runs: 2 to 3 s each on 4 vCPUs (AMD EPYC), summing to 23 s.", "Its runs, timed or not, include those on the perfect crystal, and any on an element, but not those behind its hull of competing phases."]}}